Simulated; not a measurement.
{"formula": "BaSeO4", "space_group": "I4_1/a", "property": "electric field gradients and quadrupole couplings", "method": {"name": "r²SCAN", "program": "dft", "known_error": "In our tests on 74 crystals, 83 quadrupole couplings of various elements lay typically 10% from the measured ones, and within 25% four times in five, though small ones can be far off."}, "notes": ["The gradients are for atoms at rest. Vzz is the tensor's principal value of largest size. A coupling is the size of eQVzz/h, for the isotope's tabulated quadrupole moment Q (Stone, IAEA, INDC(NDS)-0833, 2021).", "The remaining notes are on the crystal's structure and ground state.", "The gap in r²SCAN is typically 20 to 30% too narrow, by our tests."], "structure": {"origin_choice": 2, "cell": {"a": 5.418, "c": 12.989}, "sites": [["Ba", "4a", 0, 0.25, 0.125], ["Se", "4b", 0, 0.25, 0.625], ["O", "16f", 0.0879, 0.0135, 0.6956]], "relaxed_in": "r²SCAN", "starting_structure": "a calculated one from the Open Quantum Materials Database"}, "values": {"sites": {"Ba": {"Vzz_1e21_V_per_m2": -2.66, "asymmetry": 0.0, "isotope": "137Ba", "quadrupole_coupling_size_MHz": 15.2, "highest_NQR_line_MHz": 7.6}, "Se": {"Vzz_1e21_V_per_m2": 0.53, "asymmetry": 0.0}, "O": {"Vzz_1e21_V_per_m2": 17.3, "asymmetry": 0.06, "Vzz_axis": "towards a neighbouring Se", "isotope": "17O", "quadrupole_coupling_size_MHz": 10.7, "highest_NQR_line_MHz": 3.2}}}, "ground_state": {"method": "r²SCAN", "program": "dft", "energy_above_hull_meV_per_atom": 23, "magnetic_order": "none"}, "notes_on_the_results": {"notes": ["Among the atoms of O, Vzz lies along 4 different directions.", "By Löwdin's projections, O's p orbital along the axis of Vzz holds 1.37 electrons, and the two across it 1.80 each on average. These counts move charge from anions to cations, so they compare only between sites with like neighbours, and to about 0.03 electron. In our tests such counts followed large changes of a gradient, but not always those of about 10%.", "The remaining notes are on the crystal's structure and ground state.", "The crystal lies 23 meV per atom above another structure of this formula, a measured one (COD 8102886) in space group Pnma."]}, "run_times": {"this_property": ["r²SCAN single point with electric field gradients (12 atoms, 200 k-points): 9 s on 4 vCPUs (AMD EPYC).", "r²SCAN single point (12 atoms, 200 k-points): 12 s on 4 vCPUs (AMD EPYC).", "Together these used 84 vCPU-seconds."]}}